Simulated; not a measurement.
{"title": "CH₃* + H* → CH₂* + H₂(g), at two neighbouring atoms of a step's edge (Si–CH₃ and Si–H) on otherwise H-covered 4H-SiC(000-1) with bilayer steps", "sort": "elimination from an adsorbed fragment", "process": "epitaxy on 4H-SiC from the vapour, or its doping, pretreatment or contamination", "equation": "CH₃* + H* → CH₂* + H₂(g)", "surface": "H-covered 4H-SiC(000-1) with bilayer steps: the face that ends in C, with a strip of the top bilayer, four zigzag chains wide, that runs along ⟨11-20⟩ and repeats every eight. The slab is two atomic layers thinner between the strips. The site is at the edge that ends in atoms with one dangling bond each. At the other edge, a top atom of Si is bonded to the lower terrace, and one of C bears two H. The terraces are far narrower than an off-axis wafer's, and only one of the polytype's two sorts of bilayer is on top. Each dangling bond bears H, except at the reacting site. The site is two neighbouring atoms of a step's edge (Si and Si), of which the first bears CH₃ and the second H. In the equation, * marks a group on the surface.", "series": [{"series": "elimination from an adsorbed fragment, as the face changes (reaction: CH₃* + H* → CH₂* + H₂(g); crystal: 4H-SiC; cover of the other sites: H)", "what_changes": "the face", "here": "(000-1) with bilayer steps, at two neighbouring atoms of a step's edge (Si–CH₃ and Si–H)"}, {"series": "elimination from an adsorbed fragment, as the reaction changes (crystal: 4H-SiC; face: (000-1) with bilayer steps; cover of the other sites: H; site: two neighbouring atoms of a step's edge)", "what_changes": "the reaction", "here": "CH₃* + H* → CH₂* + H₂(g), at two neighbouring atoms of a step's edge (Si–CH₃ and Si–H)"}, {"series": "elimination from an adsorbed fragment, as the site changes (reaction: CH₃* + H* → CH₂* + H₂(g); crystal: 4H-SiC; face: (000-1) with bilayer steps; cover of the other sites: H)", "what_changes": "the site", "here": "at two neighbouring atoms of a step's edge (Si–CH₃ and Si–H)"}], "method": {"slab": "The slab has 6 atomic layers, and was built at the bulk's r²SCAN+rVV10 lattice constants. Its lowest two layers are held, as is the underside's ending of H. The top's reconstruction and cover were chosen, and weren't tested against others. For this record DFT relaxed all but the 96 held atoms of the slab's 235 (Si₈₀C₈₁H₇₄), in a periodic cell of 12.30 by 21.30 Å at 90° (2.62 nm²) that is 22.5 Å high.", "dft": "Plane-wave PAW DFT in our DFT code, with a cutoff of 510 eV (around which the plane waves fade out), the single k-point (0.25, 0.25), Gaussian smearing of 0.02 eV and a dipole correction. Each gas is one molecule in a box, at the same cutoff. Structures were converged on r²SCAN+rVV10's own forces, to 0.03 eV/Å unless a doubt says otherwise, by our optimiser, in which a learned potential only chooses the next point. Each energy is then a single point with a search for lower electronic states, magnetic ones included. The values in HSE06-D3(BJ), rev-vdW-DF2, RPBE and ωB97M-V are such single points on r²SCAN+rVV10's structures, and not those methods' own minima or saddles. RPBE has no dispersion term, so can put a state that dispersion binds, as it does a large adsorbed molecule, far too high.", "search": "Paths were searched with the potential PET-MAD (PET-MAD-S 1.6, learned from r²SCAN without spin), with D3(BJ) added. From 6 choices of reacting atoms it relaxed 95 poses with the bonds half made, tried to climb from 3 of them to saddles, and drove the bonds from 10 other starts, and found 11 paths, repeats included. The choices were of these sorts: the group's H leaves with the other site's H; the group's H leaves with the other site's H, and its C atom bonds to that site. 2 of the lowest paths were then tried in DFT. The record gives one that runs downhill from the gas if there is one, and otherwise the lowest, preferring those without side reactions. Each saddle has a negative curvature in DFT, and was followed down on both sides. A lower path, or another reaction altogether, may exist.", "clusters": "A value “on a cluster” is the slab's in ωB97M-V, plus the named method's less ωB97M-V's on C6H18Si3, which is cut from each structure around the reacting atoms, with H on its 11 cut bonds. A gas is its own cluster. Those runs are our DFT code's, all-electron and scalar-relativistic, with the functionals in x2c-TZVPPall with added diffuse functions, and with no counterpoise correction. CCSD(T) is on restricted Hartree–Fock orbitals, with a frozen core and frozen natural orbitals, in x2c-TZVPPall, and MP2 adds the step to x2c-QZVPPall with diffuse functions, without extrapolating. Whatever the cluster leaves out, such as most of a molecule's binding by dispersion, stays the hybrid's. As a test of the cut, the change from r²SCAN+rVV10 to ωB97M-V in the barrier differs by 0.03 eV between cluster and slab, or 1% of that value.", "zero_point_terms": "They are harmonic, from the vibrations of 12 atoms at and around the reacting bonds, with all the others held. Each is for r²SCAN+rVV10's own states, and needn't suit a method whose value is between others."}, "known_errors": ["This sort of step hasn't been checked against measurements. Where 17 of our saddles' energies from the gas were set against experiments, mostly for small molecules on silicon and metals, r²SCAN+rVV10 was off by 0.38 eV on average (70% of their mean size), and too low in 16. On the same structures the error was 0.30 eV (55%) in rev-vdW-DF2, 0.28 eV (51%) in RPBE.", "In 94 random steps of this kind, a second search with two to four times the tries found a path more than 0.1 eV lower, or one with no barrier, in 6, where barriers averaged 1.0 eV. Six slower ones hadn't ended, and neither search can find a mechanism that wasn't among its routes.", "On our structures, mostly of non-metals, VASP's single points repeated 133 of r²SCAN+rVV10's barriers to 0.008 eV on average (1% of their mean size), and 159 reaction energies to 0.012 eV (1%). A finer k-mesh moved such values by under 0.01 eV on average (under 1%), and by 0.17 eV at most.", "Energies are electronic ones, extrapolated to no smearing, with no zero-point, thermal or entropy terms and no spin–orbit coupling. They hold for this slab and coverage, and the slab's size wasn't varied for this case."], "reacting_bonds": {"site_and_mechanism": "the group's H leaves with the other site's H, and its C atom bonds to that site", "bonds_to_form": ["H233–H231", "C232–Si18"], "bonds_to_break": ["C232–H233", "Si18–H231"]}, "outcome": "One saddle was found on the path.", "values": [{"quantity": "barrier", "definition": "The energy of the saddle less that of the surface before the step.", "eV": {"r²SCAN+rVV10": 3.96, "CCSD(T) on a cluster": 4.22, "HSE06-D3(BJ)": 4.02, "rev-vdW-DF2": 3.74, "RPBE": 3.78, "ωB97M-V": 4.17}, "agreement": "The slab's 4 methods with dispersion span 0.43 eV, or 11% of r²SCAN+rVV10's value.", "zero_point_term_to_add_eV": {"r²SCAN+rVV10": -0.2}}, {"quantity": "reverse barrier", "definition": "The energy of the saddle less that of the path's end.", "eV": {"r²SCAN+rVV10": 1.25, "CCSD(T) on a cluster": 1.47, "HSE06-D3(BJ)": 1.27, "rev-vdW-DF2": 1.27, "RPBE": 1.44, "ωB97M-V": 1.39}, "agreement": "The slab's 4 methods with dispersion span 0.14 eV, or 11% of r²SCAN+rVV10's value.", "zero_point_term_to_add_eV": {"r²SCAN+rVV10": -0.01}}, {"quantity": "reaction energy", "definition": "The energy of the products apart less that of the surface before the step. It's negative where the step releases energy. The surface after was relaxed from this path's end, and may not be in its lowest form.", "eV": {"r²SCAN+rVV10": 2.76, "CCSD(T) on a cluster": 2.82, "HSE06-D3(BJ)": 2.82, "rev-vdW-DF2": 2.53, "RPBE": 2.32, "ωB97M-V": 2.85}, "agreement": "The slab's 4 methods with dispersion agree on the sign, and span 0.32 eV, or 12% of r²SCAN+rVV10's value. RPBE, without dispersion, has the same sign as r²SCAN+rVV10.", "zero_point_term_to_add_eV": {"r²SCAN+rVV10": -0.25}}, {"quantity": "reaction energy before anything leaves", "definition": "The energy of the path's end less that of the surface before the step.", "eV": {"r²SCAN+rVV10": 2.71, "CCSD(T) on a cluster": 2.75, "HSE06-D3(BJ)": 2.75, "rev-vdW-DF2": 2.47, "RPBE": 2.34, "ωB97M-V": 2.78}, "agreement": "The slab's 4 methods with dispersion agree on the sign, and span 0.31 eV, or 11% of r²SCAN+rVV10's value. RPBE, without dispersion, has the same sign as r²SCAN+rVV10.", "zero_point_term_to_add_eV": {"r²SCAN+rVV10": -0.19}}, {"quantity": "desorption energy of what leaves", "definition": "The energy of the products apart less that of the path's end. It includes the surface's relaxation afterwards, and no barrier to it was searched for.", "eV": {"r²SCAN+rVV10": 0.05, "CCSD(T) on a cluster": 0.07, "HSE06-D3(BJ)": 0.07, "rev-vdW-DF2": 0.06, "RPBE": -0.03, "ωB97M-V": 0.07}, "agreement": "The slab's 4 methods with dispersion agree on the sign, and span 0.02 eV.", "zero_point_term_to_add_eV": {"r²SCAN+rVV10": -0.05}}], "rate_constants": {"about": "log₁₀ of rates in s⁻¹ over one saddle at one site, by harmonic transition-state theory. Each takes its method's energies, and r²SCAN+rVV10's quantum vibrations of the atoms that the zero-point terms cover, with those under 50 cm⁻¹ raised to that. The spread is that of the methods with dispersion. It isn't the whole error, since tunnelling, other paths, anharmonic motion and the other atoms' entropy are left out. None is given where a barrier is too low for the theory, or from a molecule that the method binds by under 3kT. They haven't been checked against measurements, and aren't rates of growth or etching.", "tables": [{"of": "From the surface before the step over the saddle.", "rates": [{"celsius": 1100, "log10_per_second": {"r²SCAN+rVV10": -0.2, "CCSD(T) on a cluster": -1.1, "HSE06-D3(BJ)": -0.4, "rev-vdW-DF2": 0.6, "RPBE": 0.5, "ωB97M-V": -1.0}, "spread_in_decades": 1.7}, {"celsius": 1350, "log10_per_second": {"r²SCAN+rVV10": 2.0, "CCSD(T) on a cluster": 1.2, "HSE06-D3(BJ)": 1.8, "rev-vdW-DF2": 2.7, "RPBE": 2.6, "ωB97M-V": 1.4}, "spread_in_decades": 1.5}, {"celsius": 1600, "log10_per_second": {"r²SCAN+rVV10": 3.6, "CCSD(T) on a cluster": 2.9, "HSE06-D3(BJ)": 3.5, "rev-vdW-DF2": 4.2, "RPBE": 4.1, "ωB97M-V": 3.1}, "spread_in_decades": 1.3}]}]}, "states": {"about": "All of these are r²SCAN+rVV10's, unless a key names another method. An atom's number is its place in the cell, and a bonded neighbour is any atom within about 1.3 times the sum of the covalent radii, which at a saddle can be a mere contact. Energies count from the surface before the step, with any arriving gas far away. An imaginary wavenumber is from DFT's curvature along a direction that the optimiser's model gave, so its size is a lower limit. Stiff vibrations are the harmonic ones above 1300 cm⁻¹, of the atoms around the reacting bonds alone. A slab's gap and edges are those of the whole thin slab at its k-points, surface states and underside included, so they aren't the material's own. Those points omit Γ, so they can overstate even the slab's gap, and serve only to compare states. Where a molecule has no bound empty level, its LUMO is a state of its box. The dipole is the whole cell's, and is positive where its positive end is on top.", "in_order": [{"state": "the surface before the step", "is": "a minimum", "energy_eV": 0.0, "lengths_Å": {"H233–H231": 4.1, "C232–Si18": 3.64, "C232–H233": 1.09, "Si18–H231": 1.5}, "stiff_vibrations_per_cm": [1446, 1456, 2133, 2999, 3008, 3016, 3096, 3138], "bonded_neighbours_Å": {"Si18": "H231 1.50, C1 1.87, C2 1.87, C46 1.88", "H231": "Si18 1.50", "C232": "H235 1.09, H233 1.09, H234 1.10, Si19 1.89", "H233": "C232 1.09"}, "bader_charges_e": {"Si18": 2.88, "H231": -0.71, "C232": -0.72, "H233": 0.0}, "gap_eV": {"r²SCAN+rVV10": 3.29, "HSE06-D3(BJ)": 3.89}, "band_edges_from_the_vacuum_eV": {"r²SCAN+rVV10": {"highest_filled": -4.52, "lowest_empty": -1.23}, "HSE06-D3(BJ)": {"highest_filled": -4.92, "lowest_empty": -1.02}}, "dipole_e_Å": 2.52}, {"state": "the path's start", "is": "a minimum", "energy_eV": 0.0, "lengths_Å": {"H233–H231": 2.43, "C232–Si18": 3.64, "C232–H233": 1.09, "Si18–H231": 1.5}}, {"state": "the saddle", "is": "a saddle", "energy_eV": 3.96, "lengths_Å": {"H233–H231": 0.82, "C232–Si18": 2.97, "C232–H233": 2.18, "Si18–H231": 2.11}, "angles_deg": {"C232–H233–H231": 174, "Si18–H231–H233": 69, "H233–C232–Si18": 42, "H231–Si18–C232": 70}, "imaginary_wavenumber_per_cm": 700, "stiff_vibrations_per_cm": [1389, 3007, 3014, 3034, 3091, 3150], "bonded_neighbours_Å": {"Si18": "C2 1.82, C46 1.84, C1 1.85", "H231": "H233 0.82", "C232": "H234 1.09, H235 1.10, Si19 1.81", "H233": "H231 0.82"}, "bader_charges_e": {"Si18": 2.76, "H231": -0.12, "C232": -1.16, "H233": 0.0}, "gap_eV": {"r²SCAN+rVV10": 2.05, "HSE06-D3(BJ)": 2.62}, "dipole_e_Å": 2.42}, {"state": "the path's end", "is": "a minimum", "energy_eV": 2.71, "lengths_Å": {"H233–H231": 0.74, "C232–Si18": 2.0, "C232–H233": 2.97, "Si18–H231": 3.92}, "stiff_vibrations_per_cm": [1459, 2991, 2998, 3027, 3092, 4394], "bonded_neighbours_Å": {"Si18": "C2 1.85, C46 1.90, C1 1.92, C232 2.00", "H231": "H233 0.74", "C232": "H234 1.09, H235 1.10, Si19 2.00, Si18 2.00", "H233": "H231 0.74"}, "bader_charges_e": {"Si18": 2.77, "H231": 0.0, "C232": -1.24, "H233": 0.0}, "gap_eV": {"r²SCAN+rVV10": 3.28, "HSE06-D3(BJ)": 3.88}, "dipole_e_Å": 2.53}, {"state": "the surface after the step", "is": "a minimum", "lengths_Å": {"C232–Si18": 2.0}, "stiff_vibrations_per_cm": [1460, 2995, 2997, 3027, 3094], "bonded_neighbours_Å": {"Si18": "C2 1.85, C46 1.90, C1 1.92, C232 2.00", "C232": "H234 1.09, H235 1.10, Si19 2.00, Si18 2.00"}, "bader_charges_e": {"Si18": 2.77, "C232": -1.25}, "gap_eV": {"r²SCAN+rVV10": 3.28, "HSE06-D3(BJ)": 3.88}, "band_edges_from_the_vacuum_eV": {"r²SCAN+rVV10": {"highest_filled": -4.5, "lowest_empty": -1.22}, "HSE06-D3(BJ)": {"highest_filled": -4.9, "lowest_empty": -1.02}}, "dipole_e_Å": 2.54}, {"state": "the leaving gas", "is": "a molecule of H₂", "lengths_Å": {"H233–H231": 0.74}, "stiff_vibrations_per_cm": [4431], "bonded_neighbours_Å": {"H231": "H233 0.74", "H233": "H231 0.74"}, "bader_charges_e": {"H231": 0.0, "H233": 0.0}, "homo_lumo_gap_eV": {"r²SCAN+rVV10": 10.91, "HSE06-D3(BJ)": 11.49}}]}, "structures": {"about": "Positions in Å of the reacting groups and the atoms that hold them, with the vacuum along +z. The slab is periodic in its plane, so two bonded atoms may be printed a cell apart. The minima and saddles are r²SCAN+rVV10's.", "the path's start": "C1 1.54 9.75 13.12; C2 4.60 9.75 13.12; Si18 3.07 8.88 12.51; Si19 6.15 8.86 12.57; C46 3.07 8.87 10.63; H231 3.06 7.48 13.04; C232 6.15 7.25 13.57; H233 5.29 6.61 13.42; H234 7.06 6.66 13.47; H235 6.11 7.59 14.61", "the saddle": "C1 1.57 9.70 13.13; C2 4.62 9.88 13.15; Si18 3.17 9.01 12.49; Si19 6.07 8.81 12.58; C46 3.09 8.86 10.66; H231 2.45 7.20 13.28; C232 5.44 7.30 13.33; H233 3.27 7.19 13.24; H234 5.88 6.31 13.20; H235 5.24 7.47 14.40", "the path's end": "C1 1.61 9.64 13.15; C2 4.61 10.05 13.11; Si18 3.28 8.89 12.56; Si19 5.95 8.90 12.56; C46 3.10 8.86 10.66; H231 1.62 5.97 14.57; C232 4.62 7.60 13.27; H233 2.34 6.11 14.47; H234 4.62 6.51 13.22; H235 4.62 7.84 14.35"}, "run_times": ["relaxations with the learned potential PET-MAD and D3(BJ) (235 atoms): 48 s on 8 vCPUs (Intel Xeon).", "search for the step's paths with the learned potential PET-MAD and D3(BJ) (235 atoms): 1,916 s on 16 vCPUs (Intel Xeon).", "r²SCAN+rVV10 relaxation in our DFT code, with the learned potential PET-MAD choosing the steps, 2 runs (233 to 235 atoms): 102 to 178 s each on 16 vCPUs (AMD EPYC, Intel Xeon).", "r²SCAN+rVV10 single point in our DFT code, with a search for lower electronic states, 6 runs (233 to 235 atoms): 123 to 386 s each on 16 vCPUs (AMD EPYC).", "r²SCAN+rVV10 search for saddles and their ends in our DFT code, with the learned potential PET-MAD choosing the steps (235 atoms): 2,303 s on 16 vCPUs (AMD EPYC).", "r²SCAN+rVV10 relaxation of a molecule in our DFT code, with the learned potential PET-MAD choosing the steps (2 atoms): 44 s on 8 vCPUs (Intel Xeon).", "r²SCAN+rVV10 single point of a molecule in our DFT code, with a search for lower electronic states (2 atoms): 80 s on 8 vCPUs (Intel Xeon).", "rev-vdW-DF2 single point of a molecule in our DFT code, with a search for lower electronic states (2 atoms): 51 s on 8 vCPUs (Intel Xeon).", "RPBE single point of a molecule in our DFT code, with a search for lower electronic states (2 atoms): 27 s on 8 vCPUs (Intel Xeon).", "HSE06-D3(BJ) single point of a molecule in our DFT code, with a search for lower electronic states (2 atoms): 70 s on 8 vCPUs (Intel Xeon).", "ωB97M-V single point of a molecule in our DFT code, with a search for lower electronic states (2 atoms): 186 s on 8 vCPUs (Intel Xeon).", "rev-vdW-DF2 single point in our DFT code, with a search for lower electronic states (235 atoms): 85 s on 16 vCPUs (AMD EPYC).", "RPBE single point in our DFT code, with a search for lower electronic states (235 atoms): 76 s on 16 vCPUs (AMD EPYC).", "HSE06-D3(BJ) single point in our DFT code, with a search for lower electronic states (235 atoms): 31 s on one H200.", "ωB97M-V single point in our DFT code, with a search for lower electronic states (235 atoms): 75 s on one H200.", "rev-vdW-DF2 single points on 3 structures in our DFT code, with a search for lower electronic states (235 atoms): 803 s on 16 vCPUs (Intel Xeon).", "RPBE single points on 3 structures in our DFT code, with a search for lower electronic states (235 atoms): 268 s on 16 vCPUs (AMD EPYC).", "HSE06-D3(BJ) single points on 3 structures in our DFT code, with a search for lower electronic states (235 atoms): 79 s on one H100.", "ωB97M-V single points on 3 structures in our DFT code, with a search for lower electronic states (235 atoms): 254 s on one H100.", "r²SCAN+rVV10 force constants by finite differences in our DFT code, 4 runs (233 to 235 atoms): 1,416 to 5,513 s each on 16 vCPUs (AMD EPYC, Intel Xeon).", "r²SCAN+rVV10 force constants by finite differences in our DFT code (2 atoms): 100 s on 8 vCPUs (Intel Xeon).", "single points of a molecule or a capped cluster in HSE06-D3(BJ), ωB97M-V, r²SCAN+rVV10, in a triple-zeta basis, in our DFT code, 5 runs (2 to 27 atoms): 8 to 72 s each on 8 vCPUs (Intel Xeon).", "CCSD(T) of a molecule or a capped cluster in a triple-zeta basis, with MP2 in a quadruple-zeta one, in our DFT code, 4 runs (25 to 27 atoms): 179 to 487 s each on 16 vCPUs (AMD EPYC, Intel Xeon).", "CCSD(T) of a molecule or a capped cluster in a triple-zeta basis, with MP2 in a quadruple-zeta one, in our DFT code (2 atoms): 7 s on 8 vCPUs (Intel Xeon)."]}